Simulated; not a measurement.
{"formula": "Bi13O20", "space_group": "I23", "property": "effective masses", "method": {"name": "r²SCAN without spin–orbit coupling or phonons, as the bare bands' conductivity masses, averaged over each edge's carriers at 300 K", "program": "The DFT code and BoltzTraP2 26.3.1", "known_error": "We have no test on magnets or on bands as narrow as its electrons' and holes', whose masses depend strongly on the functional, and whose real carriers often hop as small polarons."}, "notes": ["The distance to the next band is the least at one k-point, among the states within 0.1 eV of the edge.", "A density-of-states mass is that of one band with both spins which would hold as many carriers.", "Spin–orbit coupling on its heavy atoms can change the masses markedly.", "The moments are held in their order, which a real crystal may have lost at 300 K. Another order, even of nearly the same energy, can halve or double a heavy mass.", "The remaining notes are on the crystal's structure and ground state.", "r²SCAN can choose the wrong magnetic order, or give one to a crystal that really has none."], "caution": "Some of these results are doubtful; see the notes after them.", "values": {"electron_mass_mₑ": 6.8, "electron_density_of_states_mass_mₑ": 3.2, "effective_density_of_conduction_states_at_300_K_per_cm3": 1.4e+20, "conduction_bottom_at": "Γ", "distance_to_the_next_conduction_band_of_its_spin_eV": 1.41, "distance_to_the_conduction_bottom_of_the_other_spin_eV": 1.33, "hole_mass_mₑ": 15, "hole_density_of_states_mass_mₑ": 6.8, "effective_density_of_valence_states_at_300_K_per_cm3": 4.5e+20, "valence_top_at": "H", "distance_to_the_next_valence_band_of_its_spin_eV": 0.67, "distance_to_the_valence_top_of_the_other_spin_eV": 0.68}, "structure": {"cell": {"a": 10.322}, "sites": [["Bi", "2a", 0, 0, 0], ["Bi", "24f", 0.016, 0.1772, 0.6789], ["O", "8c", 0.1187, 0.1187, 0.1187], ["O", "8c", 0.3133, 0.3133, 0.3133], ["O", "24f", 0.0091, 0.3665, 0.2584]], "relaxed_in": "r²SCAN", "starting_structure": "a calculated one from the Materials Project"}, "ground_state": {"method": "r²SCAN", "program": "dft", "energy_above_hull_meV_per_atom": 24, "magnetic_order": "ferromagnetic", "kind_of_order_is_decided_in_this_method": false}, "notes_on_the_results": {"notes": ["The gap of these bands, 0.74 eV, is well under HSE06's, 1.53, so their edges may be other states than the real ones, or have other shapes.", "The remaining notes are on the crystal's structure and ground state.", "The magnetic order is undecided, since the lowest states are too close to rank with confidence.", "The gap depends on the order: in r²SCAN and on the same k-points, another state, with opposed spins and no net moment, has a gap that is 0.06 eV wider.", "Where a spin is spread over several atoms, as here, the gap in r²SCAN was typically about half of HSE06's in our tests."]}, "run_times": {"this_property": ["r²SCAN single point with band energies, 4 runs (33 atoms, 108 k-points, spin-polarised): from 39 s (bands at 11 k-points) to 5.4 min (bands at 320 k-points) on 16 vCPUs (AMD EPYC), summing to 11 min.", "BoltzTraP2, band interpolation and Boltzmann transport (33 atoms, 2 bands, 36 irreducible k-points): 2 s on 4 vCPUs (AMD EPYC).", "Together these used 3.1 vCPU-hours."]}}